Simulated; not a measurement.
{"formula": "C", "space_group": "Fd-3m", "property": "core-level shift in X-ray photoemission", "of": {"line": "C 1s", "reference": "graphite, in space group 194"}, "method": {"name": "r²SCAN without spin–orbit coupling, with a core electron taken out of one atom in a supercell of 128 atoms, and the valence electrons relaxed (ΔSCF). Our own script subtracts the reference crystal's result", "program": "VASP 6.6.1, with our DFT code and pydefect 0.10.1 for a charged supercell's images", "known_error": "In our tests on 31 lines of mostly covalent crystals with a gap and no oxygen or halogen, it missed the measured shifts by 0.3 eV on average, usually too high, and by about 0.9 in diamond, AlN and ZnS, while in ionic oxides most shifts were about 1 eV too high."}, "notes": ["The hole leaves the supercell charged. The screening part includes a correction of +0.40 eV for its periodic images, with the electrons' permittivity of 5.8 that our DFT code gives in r²SCAN.", "Counted from the valence band's top, as the known error's measurements of such crystals are too, a shift tells as much of that top as of the atom's charge. Counted from the Fermi level, as most spectra are, the line would lie higher by up to that top's real distance from the conduction band. The top is r²SCAN's, whose error differs between kinds of state, so a small shift between two crystals with unlike tops may be the functional's.", "A positive shift is a higher binding energy than the reference's. The initial-state part is from the level's depth in the ground state, and the screening part is positive where the hole is screened less well than in the reference. Satellites, vibrations and surfaces are left out.", "The level's depth is from the crystal's own cell, and the screening part from two runs of the supercell with the same settings, with the hole and without. There the hole's atom is a species of its own, and the others may have softer PAW files.", "The reference was calculated at its measured structure.", "The remaining notes are on the crystal's structure and ground state.", "A real form can lie above another if it is made at high pressure or temperature. DFT can also misrank two forms, as r²SCAN puts rutile above anatase, and hcp Co above bcc.", "The gap in r²SCAN is typically 20 to 30% too narrow, by our tests."], "caution": "The crystal's structure or ground state is in some doubt; see the notes after the results.", "structure": {"origin_choice": 2, "cell": {"a": 3.56}, "sites": [["C", "8a", 0.125, 0.125, 0.125]], "relaxed_in": "r²SCAN", "starting_structure": "a measured one from the Crystallography Open Database"}, "values": {"binding_energy_from_the_valence_band_top_eV": 284.62, "binding_energy_shift_eV": 0.22, "initial_state_part_eV": -0.2, "screening_part_eV": 0.42, "counted_from": "the valence band's top", "reference_counted_from": "the Fermi level"}, "ground_state": {"method": "r²SCAN", "program": "our DFT code", "energy_above_hull_meV_per_atom": 113, "magnetic_order": "none"}, "notes_on_the_results": {"notes": ["The remaining notes are on the crystal's structure and ground state.", "Another structure of this formula, a measured one (COD 1200018) in space group R-3m, whose strongest bonds, judged by their lengths, form layers, lies 113 meV per atom below the crystal."]}, "run_times": {"this_property": ["Our DFT code, r²SCAN DFPT permittivity and Born charges with their ground state (2 atoms, 9×9×9 k-mesh, 9×9×9 k-mesh for the density and further k-points of its own for the field's response): 3 s on 4 vCPUs (AMD EPYC).", "pydefect, image-charge correction: 1 s on 4 vCPUs (AMD EPYC).", "Its runs, timed or not, include those on its reference."]}}